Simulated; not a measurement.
{"formula": "YPd5Ge", "space_group": "P4/mmm", "property": "Bader charges", "method": {"name": "r²SCAN, with Bader's analysis of the density", "program": "our DFT code", "known_error": "In our tests on over 100 crystals, our DFT code's and VASP's mean charges of an element differed by 0.01 e in the median, and by about 0.3 e at most, in perchlorates, where our DFT code's match a calculation with all the electrons."}, "notes": ["Sites are numbered by element in the order of the structure's list, and are given only where an element's atoms differ by 0.05 e or more.", "A Bader charge is not an oxidation state: in a salt it's usually smaller, and in an alloy it also counts how the atoms share the space.", "Our own script averages the atoms' charges, and gives any maximum of the density on a bond between two like atoms of a non-metal or metalloid to those atoms.", "Electrons between the atoms, as in an electride, count as an atom's unless the density has a maximum there."], "structure": {"cell": {"a": 4.05, "c": 7.16}, "sites": [["Y", "1a", 0, 0, 0], ["Pd", "1c", 0.5, 0.5, 0], ["Pd", "4i", 0, 0.5, 0.2944], ["Ge", "1d", 0.5, 0.5, 0.5]], "relaxed_in": "r²SCAN", "starting_structure": "a calculated one from the Alexandria database"}, "values": {"mean_charges_e": {"Y": 1.74, "Pd": -0.45, "Ge": 0.5}, "charges_of_unlike_sites_e": {"Pd1": -0.6, "Pd2": -0.41}, "mean_basin_volumes_Å3": {"Y": 13.2, "Pd": 18.3, "Ge": 12.8}}, "ground_state": {"method": "r²SCAN", "program": "our DFT code", "energy_above_hull_meV_per_atom": 0, "magnetic_order": "none"}, "run_times": {"this_property": ["Our DFT code, r²SCAN single point with Bader charges (7 atoms, 720 k-points): 19 s on 4 vCPUs (Intel Xeon)."]}}